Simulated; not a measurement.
{"formula": "Y2ScMg", "space_group": "Cmmm", "property": "electric field gradients and quadrupole couplings", "method": {"name": "r²SCAN", "program": "dft", "known_error": "These runs use the DFT code's usual PAW data, as the ground state did."}, "notes": ["The gradients are for atoms at rest. Vzz is the tensor's principal value of largest size. A coupling is the size of eQVzz/h, for the isotope's tabulated quadrupole moment Q (Stone, IAEA, INDC(NDS)-0833, 2021)."], "caution": "Some of these results are doubtful; see the notes after them.", "structure": {"cell": {"a": 7.479, "b": 8.109, "c": 3.768}, "sites": [["Y", "4e", 0.25, 0.25, 0], ["Sc", "2c", 0.5, 0, 0.5], ["Mg", "2d", 0, 0, 0.5]], "relaxed_in": "r²SCAN", "starting_structure": "a calculated one from the Alexandria database"}, "values": {"sites": {"Y": {"Vzz_1e21_V_per_m2": -1.58, "asymmetry": 0.74}, "Sc": {"Vzz_1e21_V_per_m2": -2.49, "asymmetry": 0.6, "Vzz_axis": "along c", "isotope": "45Sc", "quadrupole_coupling_size_MHz": 13.2, "highest_NQR_line_MHz": 2.73}, "Mg": {"Vzz_1e21_V_per_m2": -0.29, "asymmetry": 0.86, "isotope": "25Mg", "quadrupole_coupling_size_MHz": 1.41, "highest_NQR_line_MHz": 0.38}}}, "ground_state": {"method": "r²SCAN", "program": "dft", "energy_above_hull_meV_per_atom": 84, "magnetic_order": "antiferromagnetic"}, "notes_on_the_results": {"notes": ["At Y and Mg, a coarser mesh of k-points may change the gradient by up to a quarter, or by 0.04 × 10²¹ V/m² where it is small.", "The gradients are those of the magnetic state, whose order, uneven filling of the orbitals or slight distortion can give a site a gradient or an asymmetry that the structure's symmetry forbids. Where it makes a site's atoms differ, the largest is given. Vzz runs from −1.58 to −0.81 at Y. An NQR line leaves out the hyperfine field of that order, which would split it.", "Where the asymmetry is near 1, Vzz's sign and axis say little.", "The remaining notes are on the crystal's structure and ground state.", "Only some starts reach its moments, and DFT often gives such a metal moments that the real one lacks, so this one's may not be real.", "In its magnetic order, a distortion strains the crystal by up to 0.2%, which is averaged out in the structure that is given."]}, "run_times": {"this_property": ["r²SCAN single point with electric field gradients (8 atoms, 1,728 k-points, spin-polarised): 5.0 min on 16 vCPUs (Intel Xeon).", "r²SCAN single point with electric field gradients on a coarser k-mesh as a check (8 atoms, 840 k-points, spin-polarised): 2.2 min on 16 vCPUs (Intel Xeon).", "Together these used 1.9 vCPU-hours."]}}